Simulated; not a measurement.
{"formula": "TiFeCo2", "space_group": "Fm-3m", "property": "relaxed structure and formation energy", "method": {"name": "r²SCAN", "program": "dft", "known_error": "On magnetic metals in our tests, it missed measured formation enthalpies by 0.08 eV per atom and volumes by 2% on average. Its competing phases and elements may have used any of our builds. Put on one zero, their energies agreed within 0.13 meV per atom in nine of ten, but about one magnetic run in fifty ended in another state."}, "notes": ["A learned potential took the relaxation's first steps, and DFT finished it. No distortion of lower symmetry was looked for, except any that an order of spins or orbitals brings, so the crystal may be unstable against one.", "The hull is built from a list of measured and predicted phases of these elements, in the same method. Most of those were relaxed by a learned potential and then loosely by DFT, which in a few left the potential's cell as it was.", "In our tests the cohesive energies of 22 transition metals missed by 0.4 eV per atom on average, and a compound carries its elements' errors in proportion.", "The states at the Fermi level are averaged over about 0.1 eV.", "The formation energy is relative to ω-Ti (lower in r²SCAN than its usual form), ferromagnetic bcc Fe and ferromagnetic fcc Co (lower in r²SCAN than its usual form).", "Our list of phases has no other structure of this formula, so none was compared.", "r²SCAN puts the magnetic metals Cr, Fe and Co too low in energy beside many of their compounds, so one that has been made can seem unstable, most of all where that element is among its competing phases. In our tests, the formation energies of CoSb, Co₂P, Zr₂Co, HfCo₂, FeGe, FeSi and Cr₃Si lay about 0.1 to 0.2 eV per atom above measured ones, but those of Pt's alloys with Cr or Fe (CrPt₃, FePt, FePt₃ and Fe₃Pt) lay about as far below.", "r²SCAN can give a metal moments that are too large, or that the real one lacks, and can choose the wrong order."], "values": {"formation_energy_eV_per_atom": -0.307, "energy_above_hull_meV_per_atom": 7, "cohesive_energy_eV_per_atom": 5.01, "band_gap_eV": 0.0, "states_at_fermi_level_per_eV_per_atom": 0.46, "unenhanced_sommerfeld_coefficient_mJ_per_K2_per_mol_of_atoms": 1.09, "density_g_per_cm3": 7.46, "volume_Å3_per_atom": 12.34, "magnetic_order": "ferromagnetic", "kind_of_order_is_decided_in_this_method": true, "net_moment_μB_per_formula_unit": 5.72, "dimensions_of_bonding": 3, "is_polar": false, "nearest_neighbours_Å": {"Fe–Co": 2.52, "Ti–Co": 2.52}, "neighbours": {"Ti": "8 Co at 2.52 Å and 6 Fe at 2.91 Å", "Fe": "8 Co at 2.52 Å and 6 Ti at 2.91 Å", "Co": "4 Ti at 2.52 Å, 4 Fe at 2.52 Å and 6 Co at 2.91 Å"}, "lowest_mixture_of_other_formulas": [{"formula": "FeCo", "space_group": "Pm-3m", "share_of_atoms": 0.5, "formation_energy_eV_per_atom": -0.219, "structure_is_from": "the Materials Project"}, {"formula": "TiCo", "space_group": "Pm-3m", "share_of_atoms": 0.5, "formation_energy_eV_per_atom": -0.408, "structure_is_from": "the Materials Project"}], "energy_above_that_mixture_meV_per_atom": 7}, "structure": {"cell": {"a": 5.823}, "sites": [["Ti", "4a", 0, 0, 0], ["Fe", "4b", 0.5, 0.5, 0.5], ["Co", "8c", 0.25, 0.25, 0.25]], "relaxed_in": "r²SCAN", "before_relaxation": {"source": "a calculated one from the Alexandria database", "space_group": "Fm-3m", "cell": {"a": 5.822}, "sites": [["Ti", "4a", 0, 0, 0], ["Fe", "4b", 0.5, 0.5, 0.5], ["Co", "8c", 0.25, 0.25, 0.25]]}}, "notes_on_the_results": {"notes": ["The relaxed crystal is itself among the listed phases, one built by analogy with a form of TiMnCo₂."]}, "run_times": {"relaxation_and_ground_state": ["The learned potential PET-OMat, first guess at the structure, which DFT may not use (4 atoms): 8 s on 4 vCPUs (Intel Xeon).", "r²SCAN single point, 2 runs (4 atoms, spin-polarised): 5 s (6×6×6 k-mesh) and 7 s (9×9×9 k-mesh, light settings) on 4 vCPUs (AMD EPYC).", "r²SCAN relaxation (4 atoms, 9×9×9 k-mesh, spin-polarised, 5 steps): 9 s on 4 vCPUs (AMD EPYC).", "r²SCAN relaxation, 3 runs (spin-polarised): from 9 s (8 atoms, 392 k-points, 6 steps) to 20 s (8 atoms, 500 k-points, 7 steps) on 16 vCPUs (AMD EPYC), summing to 43 s.", "r²SCAN single point, 10 runs: from 5 s (4 atoms, 9×9×9 k-mesh, light settings) to 32 s (8 atoms, 864 k-points, spin-polarised) on 4 vCPUs (AMD EPYC), summing to 2.2 min.", "r²SCAN single point (16 atoms, 216 k-points, spin-polarised, light settings): 12 s on 16 vCPUs (AMD EPYC).", "r²SCAN single point with band energies (4 atoms, 16×16×16 k-mesh, bands at 145 k-points, spin-polarised): 14 s on 4 vCPUs (AMD EPYC).", "Together these used 26 vCPU-minutes."]}}